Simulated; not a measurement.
{"case": "Se in place of Si at the interface of ScSi(010) on Si(001)", "method": "The results below are calculated by density functional theory, and not measured. Each follows the name of its functional. The learned potential PET-MAD relaxed 200 starting structures. From its lowest, undistorted sites and displacements of the best, r²SCAN in our DFT code (PAW, 500 eV, Gaussian smearing of 0.1 eV) relaxed 14 to 0.02 eV/Å on a shifted 3×3 k-mesh, and gave the listed sites' values on 6×6. The slab has a dipole correction. Its two ends are held, at the distance that PET-MAD's relaxation or else the clean cell gave, unless r²SCAN's stress across it was over 0.3 GPa and so reset that. HSE06, also in our DFT code, ran on the whole cell at r²SCAN's structures. Its value is its difference from r²SCAN on 4×4, added to r²SCAN's. Taking that on 3×3 instead moves the energies and shifts that are given by up to 0.02 eV. For 4 of HSE06's sites our DFT code warned that a state with a gap or unpaired electrons might lie lower, which wasn't pursued. Band edges are the bulk crystal's in the same functional, placed in the cell by the potential at its atoms. For the lower density, only each region's lowest site, and any undistorted rival of a distorted one, were relaxed again by r²SCAN in a wider cell, with spin where they had it and values on 2×2. The meshes leave a change of under about 0.03 eV between the densities unresolved. A site has spin only where a moment is given. Nothing has spin–orbit coupling.", "check_against_measurements": "This method failed its check against measurements: r²SCAN missed 14 segregation and partition energies at silicides and germanides by 0.46 eV (root mean square), against 0.28 eV for guessing zero, though nearly all of those rest on one study each and about half weren't at equilibrium. Its shifts at the lowest site missed 22 measured changes in the effective barrier, mostly at unknown densities of dopant, by 0.26 eV, against 0.29 eV for guessing no change, and had the right sign for only 11 of the 15 that were 0.1 eV or more. No measurement tested the segregation energy from the semiconductor's interior, which site is lowest, the barriers themselves, or any value in HSE06 or at the lower density.", "numerical_checks": "In 24 cases at contacts, r²SCAN single points in VASP came within 0.08 eV of our DFT code's for one segregation energy each and any shift, and a finer k-mesh moved those by up to 0.04 eV. A longer search found no lower site for that energy but for a form of Se in Si that only a dense sheet can take. A slab thinner by a fifth moved four dopants' energies at one contact by up to 0.07 eV from the semiconductor's interior and 0.13 eV from the metal's.", "limits": "This is one ordered interface at 0 K, with one dopant atom in each cell. It has no steps, dislocations, vacancies, clusters or second phases, which can dominate a real sample, and nothing tests whether so much of the dopant would dissolve.", "interface": "Calculated figures here are r²SCAN's, unless another method is named. ScSi (CrB type, space group Cmcm, with a = 3.99, b = 9.89 and c = 3.66 Å before straining) is laid with its (010) face on Si(001), and its [1 0 0] direction along the semiconductor's [1 1 0]. The semiconductor has r²SCAN's own lattice, and the contact is strained to fit it, by −3.5% along that direction and +5.1% across it. That leaves it under a mean tension of 1.7 GPa, which a relaxed film lacks. That stress lowers a dopant's energy inside the contact by about 0.05 eV for each 5 Å³ that it adds, and does the opposite for one that shrinks the crystal. This orientation was picked because it fits a small cell, and needn't be the one in which a real film grows. The Si ends in a plane of 4 Si. The next plane has 4 Sc, and the one over it 4 Sc. The bonds from the semiconductor to the contact, up to 1.2 times the sum of the covalent radii, are 28 Si–Sc of 2.73 to 2.82 Å. The slab has 29 Å of the semiconductor under 15 Å of the contact. The contact's far face is held on the strained crystal's sites, and is bare. Hydrogen closes every bond of the semiconductor's far face. In r²SCAN the Fermi level lies in or close to the conduction band, so carriers bend the bands, by 0.09 eV between a depth of 8 Å and where the barrier is read. The learned potential PET-MAD searched over where each crystal ends and how the two lie, with single atoms of Sc and Si added or removed, and r²SCAN relaxed 6 of its lowest structures. The lowest of those was taken. Short anneals with that potential then found no lower arrangement of the same atoms. The search may have missed a lower structure, and kept only abrupt ones, so any mixing or further reaction of the two crystals is left out. The structure wasn't compared with a measured one.", "definitions": "The segregation energy is that of the cell with Se on the lowest site found at the interface, less that with it on the lowest found in one side's interior, both in place of Si. It is negative where the dopant prefers the interface, which reaches from about 3.8 Å under the boundary to 3.8 Å over it. The boundary is the height at which Si, below, meets ScSi. The energies in sites count from that lowest site at the interface. Every cell is neutral and has one dopant, so in an interior too the dopants form a sheet. Its carriers can pass to the other side, 1 to 2 nm away, so that reference isn't a bulk crystal's at a set Fermi level. The shift is the doped cell's barrier for electrons less the clean cell's, from the electrostatic potential at the deep atoms of each side, so that it includes any band bending in the first 1 to 2 nm. The barrier for holes changes by as much the other way. A barrier lies between the Fermi level and a band edge of bulk Si, and is negative where the Fermi level is in that band. Se was also tried in place of Sc or as an interstitial, with DFT only where the potential put that near the lowest. Sites that replace different atoms are compared at the chemical potentials that the crystals Si and ScSi set.", "warnings": ["Some of these results are doubtful; see the notes after them."], "dopant_density_in_1e14_per_cm2": 1.69, "segregation_energy_eV": {"from the interior of Si": {"r2SCAN": null, "HSE06": null}, "from the interior of ScSi": {"r2SCAN": null, "HSE06": null}}, "electron_barrier_shift_eV": {"r2SCAN": 0.04, "HSE06": 0.08}, "lowest_site_at_the_interface": {"relaxed_in": "r2SCAN", "place": "the first atomic layer of Si", "sort": "in place of Si", "height_over_the_boundary_A": -0.1, "neighbours": "5 Sc at 2.68 to 2.70 Å", "replaces_atom": 87, "an_atom_beside_it_bonds_to_one_beside_its_copy_in_the_next_cell": true, "largest_move_of_another_atom_A": 0.8}, "partition_energy_eV": {"inside ScSi less inside Si": {"r2SCAN": -2.11, "HSE06": -2.2}}, "barriers_eV": {"r2SCAN": {"clean": {"for electrons": -0.04, "for holes": 0.82}, "doped": {"for electrons": 0.0, "for holes": 0.78}}, "HSE06": {"clean": {"for electrons": -0.01, "for holes": 1.16}, "doped": {"for electrons": 0.07, "for holes": 1.08}}}, "at_a_lower_density_in_r2SCAN": {"dopant_density_in_1e14_per_cm2": 0.42, "segregation_energy_eV": {"from the interior of Si": -2.7, "from the interior of ScSi": -0.44}, "electron_barrier_shift_eV": 0.02, "neighbours_at_the_interface": "5 Sc at 2.68 to 2.70 Å"}, "sites": [{"relaxed_in": "r2SCAN", "place": "the interior of Si", "sort": "in place of Si", "height_over_the_boundary_A": -15.3, "neighbours": "4 Si at 2.56 Å", "replaces_atom": 43, "counts_as_the_interface": false, "energy_eV": {"r2SCAN": 3.31, "HSE06": 3.47}}, {"relaxed_in": "r2SCAN", "place": "the seventh atomic layer of Si", "sort": "in place of Si", "height_over_the_boundary_A": -8.5, "neighbours": "4 Si at 2.55 to 2.57 Å", "replaces_atom": 48, "counts_as_the_interface": false, "energy_eV": {"r2SCAN": 3.32}}, {"relaxed_in": "r2SCAN", "place": "the third atomic layer of Si", "sort": "in place of Si", "height_over_the_boundary_A": -3.2, "neighbours": "2 Si at 2.37 Å", "replaces_atom": 85, "counts_as_the_interface": true, "energy_eV": {"r2SCAN": 3.04, "HSE06": 3.0}, "electron_barrier_shift_eV": {"r2SCAN": 0.0, "HSE06": -0.02}}, {"relaxed_in": "r2SCAN", "place": "the first atomic layer of Si", "sort": "in place of Si", "height_over_the_boundary_A": -0.1, "neighbours": "5 Sc at 2.68 to 2.70 Å", "replaces_atom": 87, "an_atom_beside_it_bonds_to_one_beside_its_copy_in_the_next_cell": true, "largest_move_of_another_atom_A": 0.8, "counts_as_the_interface": true, "energy_eV": {"r2SCAN": 0.0, "HSE06": 0.0}, "electron_barrier_shift_eV": {"r2SCAN": 0.04, "HSE06": 0.08}}, {"relaxed_in": "r2SCAN", "place": "the interior of ScSi", "sort": "in place of Si", "height_over_the_boundary_A": 9.8, "neighbours": "7 Sc at 2.62 to 3.06 Å and 2 Si at 2.88 Å", "replaces_atom": 122, "counts_as_the_interface": false, "energy_eV": {"r2SCAN": 1.2, "HSE06": 1.26}}], "change_in_an_electrons_potential_energy": {"about": "In r²SCAN, with the dopant on that lowest site: the median over the other atoms in slices of 4 Å, against the deep atoms of Si.", "height_over_the_boundary_A": [-29, -26, -22, -18, -14, -10, -6, -2, 2, 6, 10, 14], "eV": [0.0, 0.0, 0.0, 0.0, 0.01, 0.03, 0.03, 0.09, -0.1, -0.03, -0.04, -0.04]}, "why_null": ["For r²SCAN's segregation energy from Si, HSE06's segregation energy from Si, r²SCAN's segregation energy from ScSi and HSE06's segregation energy from ScSi: a site's form may exist only in a dense sheet, and no wider cell bore it out."], "structures": {"about": "Cartesian positions in Å, both relaxed in r²SCAN. The doped one has the lowest site at the interface, and began from PET-MAD's relaxed structure. Atoms count from 1.", "cell": [[7.6993, 0.0, 0.0], [0.0, 7.6993, 0.0], [0.0, 0.0, 58.3135]], "boundary_z": 36.73, "held_atoms": [1, 2, 9, 10, 17, 18, 25, 26, 33, 34, 35, 36, 37, 38, 39, 40, 123, 124, 131, 132, 139, 140, 147, 148], "clean": ["Si 1.607 5.764 7.814", "Si 1.955 7.689 9.099", "Si 3.876 3.839 10.459", "Si 3.839 5.764 11.820", "Si 5.763 1.915 13.182", "Si 5.765 3.840 14.543", "Si 7.690 7.690 15.905", "Si 7.689 1.916 17.267", "Si 1.607 1.914 7.814", "Si 1.955 3.839 9.099", "Si 3.876 7.689 10.460", "Si 3.839 1.915 11.820", "Si 5.763 5.765 13.181", "Si 5.765 7.689 14.543", "Si 7.690 3.840 15.905", "Si 7.689 5.765 17.268", "Si 5.457 5.764 7.813", "Si 5.805 7.689 9.099", "Si 0.026 3.840 10.459", "Si 7.688 5.764 11.820", "Si 1.914 1.915 13.182", "Si 1.916 3.840 14.543", "Si 3.840 7.690 15.905", "Si 3.840 1.916 17.267", "Si 5.457 1.914 7.814", "Si 5.805 3.839 9.099", "Si 0.026 7.689 10.460", "Si 7.688 1.915 11.820", "Si 1.914 5.765 13.182", "Si 1.916 7.690 14.543", "Si 3.840 3.841 15.905", "Si 3.840 5.765 17.267", "H 0.133 5.764 7.613", "H 2.172 5.764 6.440", "H 2.174 1.914 6.441", "H 0.134 1.914 7.611", "H 3.983 5.764 7.611", "H 6.024 5.764 6.440", "H 3.983 1.914 7.613", "H 6.022 1.914 6.440", "Si 1.915 5.766 18.630", "Si 1.915 7.691 19.992", "Si 3.839 3.841 21.354", "Si 3.840 5.766 22.716", "Si 5.764 1.917 24.078", "Si 5.765 3.842 25.441", "Si 7.690 7.691 26.803", "Si 7.690 1.917 28.165", "Si 1.915 5.766 29.527", "Si 1.915 7.691 30.888", "Si 3.840 3.840 32.250", "Si 1.915 1.916 18.630", "Si 1.915 3.841 19.992", "Si 3.839 7.691 21.354", "Si 3.840 1.917 22.716", "Si 5.764 5.766 24.078", "Si 5.765 7.691 25.441", "Si 7.690 3.841 26.803", "Si 7.690 5.766 28.165", "Si 1.915 1.916 29.527", "Si 1.915 3.841 30.888", "Si 3.840 7.690 32.250", "Si 5.764 5.766 18.630", "Si 5.764 7.691 19.992", "Si 7.689 3.841 21.354", "Si 7.689 5.766 22.716", "Si 1.915 1.917 24.078", "Si 1.915 3.842 25.441", "Si 3.840 7.691 26.803", "Si 3.840 1.917 28.165", "Si 5.765 5.766 29.527", "Si 5.765 7.691 30.888", "Si 7.690 3.841 32.250", "Si 5.764 1.916 18.630", "Si 5.764 3.841 19.992", "Si 7.689 7.691 21.354", "Si 7.689 1.917 22.716", "Si 1.915 5.766 24.078", "Si 1.915 7.691 25.441", "Si 3.840 3.841 26.803", "Si 3.840 5.766 28.165", "Si 5.765 1.916 29.527", "Si 5.765 3.841 30.888", "Si 7.690 7.690 32.250", "Si 3.840 5.765 33.601", "Si 5.765 1.916 34.951", "Si 5.765 3.841 36.452", "Sc 3.840 1.916 37.020", "Sc 5.765 3.842 39.175", "Si 3.840 1.917 39.767", "Sc 3.840 7.691 41.947", "Si 5.765 1.917 41.341", "Si 3.840 1.916 33.601", "Si 5.765 5.765 34.951", "Si 5.764 7.690 36.452", "Sc 3.840 5.765 37.020", "Sc 5.765 7.691 39.175", "Si 3.840 5.766 39.767", "Sc 3.840 3.842 41.946", "Si 5.765 5.767 41.341", "Si 7.690 5.765 33.601", "Si 1.915 1.916 34.951", "Si 1.915 3.841 36.452", "Sc 7.690 1.915 37.020", "Sc 1.915 3.842 39.175", "Si 7.690 1.917 39.767", "Sc 7.690 7.692 41.947", "Si 1.915 1.917 41.341", "Si 7.690 1.916 33.601", "Si 1.915 5.765 34.951", "Si 1.916 7.690 36.452", "Sc 7.690 5.766 37.020", "Sc 1.916 7.691 39.175", "Si 7.690 5.767 39.767", "Sc 7.690 3.842 41.946", "Si 1.915 5.767 41.341", "Sc 1.915 5.769 44.113", "Si 7.690 3.844 44.716", "Sc 7.689 1.919 46.881", "Sc 1.914 3.844 49.073", "Si 7.689 1.919 49.648", "Si 1.915 3.844 46.290", "Sc 7.689 7.694 51.813", "Si 1.914 1.920 51.221", "Sc 1.915 1.919 44.113", "Si 7.690 7.693 44.716", "Sc 7.689 5.769 46.881", "Sc 1.915 7.694 49.073", "Si 7.689 5.769 49.648", "Si 1.915 7.694 46.290", "Sc 7.689 3.845 51.813", "Si 1.914 5.769 51.221", "Sc 5.765 5.769 44.113", "Si 3.840 3.844 44.716", "Sc 3.840 1.919 46.881", "Sc 5.764 3.844 49.073", "Si 3.839 1.920 49.648", "Si 5.765 3.844 46.290", "Sc 3.839 7.694 51.813", "Si 5.764 1.920 51.221", "Sc 5.765 1.919 44.113", "Si 3.840 7.693 44.716", "Sc 3.840 5.769 46.881", "Sc 5.764 7.694 49.073", "Si 3.839 5.769 49.648", "Si 5.765 7.693 46.290", "Sc 3.839 3.845 51.813", "Si 5.764 5.769 51.221"], "doped": ["Si 1.607 5.764 7.760", "Si 1.955 7.689 9.045", "Si 3.876 3.839 10.406", "Si 3.839 5.764 11.767", "Si 5.763 1.914 13.130", "Si 5.766 3.839 14.492", "Si 7.691 7.690 15.856", "Si 7.690 1.916 17.218", "Si 1.607 1.914 7.760", "Si 1.955 3.839 9.045", "Si 3.876 7.689 10.406", "Si 3.839 1.914 11.768", "Si 5.763 5.764 13.130", "Si 5.766 7.689 14.493", "Si 7.690 3.840 15.855", "Si 7.690 5.764 17.218", "Si 5.457 5.764 7.760", "Si 5.805 7.689 9.045", "Si 0.026 3.839 10.406", "Si 7.688 5.764 11.768", "Si 1.914 1.914 13.130", "Si 1.916 3.840 14.493", "Si 3.841 7.690 15.856", "Si 3.841 1.916 17.218", "Si 5.457 1.914 7.760", "Si 5.805 3.839 9.045", "Si 0.026 7.689 10.406", "Si 7.688 1.914 11.768", "Si 1.914 5.764 13.130", "Si 1.916 7.689 14.493", "Si 3.842 3.840 15.855", "Si 3.841 5.764 17.218", "H 0.133 5.764 7.559", "H 2.172 5.764 6.387", "H 2.174 1.914 6.387", "H 0.134 1.914 7.557", "H 3.983 5.764 7.557", "H 6.024 5.764 6.387", "H 3.983 1.914 7.559", "H 6.022 1.914 6.386", "Si 1.916 5.765 18.580", "Si 1.915 7.691 19.940", "Si 3.840 3.843 21.309", "Si 3.838 5.770 22.669", "Si 5.764 1.913 24.028", "Si 5.764 3.844 25.376", "Si 7.690 7.696 26.768", "Si 7.682 1.933 28.119", "Si 1.914 5.735 29.466", "Si 1.914 7.696 30.745", "Si 3.868 3.845 32.247", "Si 1.916 1.917 18.580", "Si 1.915 3.841 19.945", "Si 3.838 7.692 21.304", "Si 3.837 1.915 22.669", "Si 5.764 5.776 24.029", "Si 5.764 7.694 25.404", "Si 7.676 3.846 26.745", "Si 7.681 5.759 28.119", "Si 1.914 1.957 29.466", "Si 1.914 3.846 30.896", "Si 3.773 7.696 32.155", "Si 5.765 5.766 18.582", "Si 5.765 7.691 19.944", "Si 7.690 3.843 21.309", "Si 7.691 5.770 22.669", "Si 1.914 1.919 24.036", "Si 1.914 3.845 25.398", "Si 3.837 7.696 26.768", "Si 3.846 1.933 28.119", "Si 5.764 5.776 29.496", "Si 5.764 7.697 30.872", "Si 7.660 3.846 32.247", "Si 5.765 1.917 18.582", "Si 5.765 3.841 19.946", "Si 7.692 7.692 21.304", "Si 7.691 1.915 22.669", "Si 1.914 5.770 24.036", "Si 1.914 7.694 25.401", "Si 3.851 3.846 26.745", "Si 3.846 5.759 28.119", "Si 5.764 1.918 29.496", "Si 5.764 3.847 30.852", "Si 7.755 7.696 32.155", "Si 3.813 5.802 33.556", "Si 5.764 1.170 34.661", "Se 5.765 3.840 36.569", "Sc 3.905 1.923 36.954", "Sc 5.764 3.840 39.246", "Si 3.840 1.920 39.750", "Sc 3.828 7.690 41.945", "Si 5.764 1.918 41.365", "Si 3.814 1.889 33.557", "Si 5.764 6.519 34.658", "Si 5.765 7.690 36.715", "Sc 3.904 5.759 36.954", "Sc 5.764 7.690 39.277", "Si 3.839 5.761 39.749", "Sc 3.834 3.841 41.948", "Si 5.764 5.763 41.365", "Si 7.716 5.803 33.557", "Si 1.915 1.923 34.927", "Si 1.915 3.842 36.437", "Sc 7.625 1.923 36.954", "Sc 1.915 3.840 39.151", "Si 7.689 1.920 39.750", "Sc 7.701 7.690 41.945", "Si 1.915 1.922 41.329", "Si 7.715 1.888 33.558", "Si 1.915 5.761 34.927", "Si 1.916 7.691 36.427", "Sc 7.625 5.759 36.954", "Sc 1.915 7.690 39.148", "Si 7.689 5.761 39.749", "Sc 7.695 3.841 41.948", "Si 1.915 5.759 41.330", "Sc 1.915 5.767 44.106", "Si 7.689 3.843 44.719", "Sc 7.690 1.918 46.883", "Sc 1.914 3.844 49.073", "Si 7.688 1.920 49.649", "Si 1.915 3.843 46.290", "Sc 7.689 7.694 51.814", "Si 1.914 1.920 51.221", "Sc 1.915 1.919 44.106", "Si 7.689 7.693 44.718", "Sc 7.690 5.768 46.883", "Sc 1.914 7.694 49.073", "Si 7.688 5.769 49.649", "Si 1.915 7.693 46.290", "Sc 7.689 3.845 51.814", "Si 1.914 5.769 51.221", "Sc 5.764 5.765 44.122", "Si 3.839 3.843 44.719", "Sc 3.838 1.918 46.883", "Sc 5.764 3.844 49.075", "Si 3.839 1.920 49.649", "Si 5.764 3.843 46.294", "Sc 3.839 7.694 51.814", "Si 5.764 1.920 51.221", "Sc 5.764 1.921 44.122", "Si 3.840 7.693 44.718", "Sc 3.838 5.768 46.883", "Sc 5.764 7.694 49.074", "Si 3.839 5.769 49.649", "Si 5.764 7.693 46.291", "Sc 3.839 3.845 51.814", "Si 5.764 5.769 51.221"]}, "notes_on_the_results": {"warnings": ["In r²SCAN the Fermi level of the clean and doped cells lies at or past a band edge of Si. Carriers then limit the shift, which depends on the method's gap and the slab's thickness.", "In HSE06 the Fermi level of the clean cell lies at or past a band edge of Si. Carriers then limit the shift, which depends on the method's gap and the slab's thickness.", "On one or more of the main sites, an atom beside Se bonds to one beside its copy in the next cell. A lone dopant may not be able to take that form, so any values at the lower density are the better guide.", "A form of the main sites' sort that r²SCAN puts up to 0.3 eV lower was set aside, in which an atom beside Se bonds to one beside its copy in the next cell. Where such forms were tried in a wider cell of bulk-like Si, they didn't survive."]}, "run_times": ["r²SCAN relaxation in our DFT code, 22 runs (148 atoms): 137 to 500 s each on 16 vCPUs (AMD EPYC, Intel Xeon).", "search of the dopant's sites with the learned potential PET-MAD (148 atoms): 582 s on 16 vCPUs (AMD EPYC).", "r²SCAN single point in our DFT code, 19 runs (148 atoms): 97 to 663 s each on 16 vCPUs (AMD EPYC).", "HSE06 single point in our DFT code, 10 runs (148 atoms): 238 to 484 s each on 32 vCPUs (AMD EPYC).", "run in our DFT code that needed a larger machine, 4 runs (592 atoms): 538 to 1,114 s each on 60 vCPUs (AMD EPYC, Intel Xeon).", "r²SCAN relaxation in our DFT code, 4 runs (592 atoms): 662 to 1,281 s each on 60 vCPUs (Intel Xeon).", "run in our DFT code that needed a larger machine, 2 runs (592 atoms): 289 to 738 s each on 32 vCPUs (AMD EPYC).", "r²SCAN single point in our DFT code, 2 runs (592 atoms): 481 to 991 s each on 60 vCPUs (Intel Xeon).", "r²SCAN single point in our DFT code, 2 runs (592 atoms): 709 to 753 s each on 32 vCPUs (AMD EPYC).", "r²SCAN band edges of a bulk crystal in our DFT code, 2 runs (2 atoms): 5 s each on 16 vCPUs (AMD EPYC).", "HSE06 band edges of a bulk crystal in our DFT code (2 atoms): 7 s on 16 vCPUs (AMD EPYC)."]}